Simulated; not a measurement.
{"formula": "Li4Ag4Al", "space_group": "I4/mmm", "property": "Bader charges", "method": {"name": "r²SCAN, with Bader's analysis of the density", "program": "our DFT code", "known_error": "In our tests on over 100 crystals, our DFT code's and VASP's mean charges of an element differed by 0.01 e in the median, and by about 0.3 e at most, in perchlorates, where our DFT code's match a calculation with all the electrons."}, "notes": ["A Bader charge is not an oxidation state: in a salt it's usually smaller, and in an alloy it also counts how the atoms share the space.", "Our own script averages the atoms' charges, and gives any maximum of the density on a bond between two like atoms of a non-metal or metalloid to those atoms.", "Electrons between the atoms, as in an electride, count as an atom's unless the density has a maximum there."], "structure": {"cell": {"a": 8.251, "c": 4.198}, "sites": [["Li", "8h", 0.3332, 0.3332, 0], ["Ag", "8i", 0.3263, 0, 0], ["Al", "2a", 0, 0, 0]], "relaxed_in": "r²SCAN", "starting_structure": "a calculated one from the Alexandria database"}, "values": {"mean_charges_e": {"Li": 0.85, "Ag": -0.86, "Al": 0.05}, "mean_basin_volumes_Å3": {"Li": 3.6, "Ag": 26.5, "Al": 22.5}}, "ground_state": {"method": "r²SCAN", "program": "our DFT code", "energy_above_hull_meV_per_atom": 28, "magnetic_order": "none"}, "run_times": {"this_property": ["Our DFT code, r²SCAN single point with Bader charges (9 atoms, 648 k-points): 10 s on 4 vCPUs (AMD EPYC)."]}}